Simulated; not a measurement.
{"formula": "NbFeSb", "space_group": "F-43m", "property": "point defect", "of": {"defect": "Se on Sb's site"}, "method": {"name": "DD-RSH-CAM supercell at one k-point, with the atoms held where r²SCAN left them after a search in PBEsol, and corrected for its size", "program": "VASP 6.6.1, with our DFT code for the band gap and the permittivities, and pydefect 0.10.1 for the correction", "known_error": "Seventeen donors' levels were 0.19 eV from measured ones on average, but the six deeper than 0.1 eV were 0.4 off and the worst 1.7."}, "notes": ["Charges from +1 to −1 were calculated, in a supercell of 48 atoms whose images lie 10.3 Å apart. There, at one mean-value k-point, away from Γ, VASP relaxed ten defect structures with PBEsol, and then, with r²SCAN, the best at each charge that the defect held. A relaxation stops, often at its first step in the second functional, once it is predicted to gain under 4 meV more in the first or 8 meV in the second, and that gain is counted. One that runs out of steps may have up to 50 meV left. The size correction (after Kumagai and Oba) uses a static permittivity of 41."], "caution": "Some of these results are doubtful; see the notes after them.", "values": {"host_band_gap_eV": 1.14, "stable_charges": null, "transition_levels": null}, "structure": {"cell": {"a": 5.925}, "sites": [["Nb", "4a", 0, 0, 0], ["Fe", "4c", 0.25, 0.25, 0.25], ["Sb", "4b", 0.5, 0.5, 0.5]], "relaxed_in": "r²SCAN", "starting_structure": "a calculated one from the Materials Project"}, "ground_state": {"method": "r²SCAN", "program": "our DFT code", "energy_above_hull_meV_per_atom": 0, "magnetic_order": "none"}, "notes_on_the_results": {"notes": ["VASP then ran DD-RSH-CAM on two of the defect's structures and on the perfect cell, with the atoms held. Those are the states that were stable in r²SCAN or might become so, and the hybrid hasn't tested any other charge. The valence-band top is the perfect cell's highest level, moved by r²SCAN's step from its k-point to the true top, and the gap of 1.1 eV is DD-RSH-CAM's by our DFT code. These values leave out spin–orbit coupling, which hardly changes the ground state's gap. DD-RSH-CAM's share of exact exchange falls from 100% at short range to 4% at long range, which is the inverse of the crystal's electronic permittivity, and is half way between at 0.3 Å. Where a band edge is made of d levels whose shell isn't full, DD-RSH-CAM's gap can be far too wide: by 1 to 3 eV in the monoxides from MnO to NiO (Liu et al., 2020, J. Phys.: Condens. Matter 32, 015502). In our tests it is 0.7 eV too wide in TiO₂, whose shell is empty, and in LiCoO₂, whose cobalt has no moment, it is 6.5 eV where HSE06 gives 4.2.", "The defect seems to be neutral at every Fermi level, with no level found in the gap. No positive state was found to be stable in the gap. No negative state was found to be stable in the gap.", "Counting from the valence-band top, the study from r²SCAN's energies, in HSE06's gap of 1.3 eV, has (+1/0) shallow, under 0.01 eV from the conduction-band bottom by a hydrogen-like model.", "At a charge of 0, with one unpaired electron, it has 4 Fe at 2.47 Å and 6 Nb at 2.94 Å, where Sb had 4 Fe at 2.57 Å and 6 Nb at 2.96 Å.", "At a charge of 0, DD-RSH-CAM leaves a force of 1.2 eV/Å, net of any in the perfect cell, on an atom, so that state might gain up to some tenths of an eV by relaxing. At a charge of 0 a carrier has a wide orbital, which in so small a cell gains up to 0.10 eV too much by exchange with itself, so it may be bound that much less.", "At a charge of 0 the host's own atoms have taken moments in the hybrid, which the runs without spin lack. That can make it far too stable, so these levels and energies can't be trusted. At a charge of −1 the extra electrons spread widely from each of the search's usual starting structures that settled in PBEsol, whose conduction band lies too low. So four distorted starting structures were relaxed again at a k-point where that band lies 0.50 eV higher. None gave a settled structure with those electrons localised in the gap. A DX centre isn't ruled out.", "In our runs such a defect very seldom keeps an odd electron at every Fermi level, so another stable charge and its level may well have been missed. Only the nearest neighbours are listed, so longer bonds may be left out.", "The remaining notes are on the crystal's structure and ground state.", "Without spin–orbit coupling, a narrow gap in r²SCAN of a compound of Sb, Te, Hg or Tl can be too wide as well as too narrow."]}, "run_times": {"this_property": ["Our DFT code, r²SCAN DFPT permittivity and Born charges with their ground state (3 atoms, 432 k-points, further k-points of its own for the field's response): 9 s on 4 vCPUs (AMD EPYC).", "Our DFT code, RPA@r²SCAN dielectric matrix at one q-point with its ground state (3 atoms, 2×2×2 k-mesh, 467 empty bands, 150 eV screening cutoff): 3 s on 4 vCPUs (AMD EPYC).", "Our DFT code, DD-RSH-CAM single point (3 atoms, 7×7×7 k-mesh): 17 s on 16 vCPUs (AMD EPYC).", "Our DFT code, DD-RSH-CAM's screened stand-in single point with band energies (3 atoms, 7×7×7 k-mesh, bands at 4 k-points): 39 s on 16 vCPUs (AMD EPYC).", "Our DFT code, r²SCAN single point (3 atoms, 6×6×6 k-mesh): 4 s on 4 vCPUs (AMD EPYC).", "Our DFT code, HSE06 single point with band energies (3 atoms, 7×7×7 k-mesh, bands at 4 k-points): 35 s on 16 vCPUs (AMD EPYC).", "Our DFT code, r²SCAN single point with band energies (3 atoms, 7×7×7 k-mesh, bands at 4 k-points): 4 s on 4 vCPUs (AMD EPYC).", "Our DFT code, r²SCAN DFPT Γ-point phonons, permittivity and Born charges with their ground state (3 atoms, 432 k-points, further k-points of its own for the field's response): 15 s on 4 vCPUs (AMD EPYC).", "pydefect, finite-size charge corrections, 10 runs: 2 s each on 4 vCPUs, summing to 20 s.", "Its runs, timed or not, include those on the perfect crystal, and the semilocal search for the defect's structures."]}}